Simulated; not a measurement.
{"formula": "BiGa2Se4", "space_group": "P4/nnc", "property": "band gap", "method": {"name": "HSE06, without phonons or spin–orbit coupling, but for the values that name the coupling", "program": "dft", "known_error": "In our tests on 56 compounds of Tl, Pb or Bi, HSE06 without spin–orbit coupling missed the measured gap by 0.5 eV on average, and was usually too wide."}, "notes": ["The change that spin–orbit coupling makes to the gap is from HSE06 made self-consistent with it.", "HSE06's band edges weren't searched for again with the coupling, so its gap with that may really be narrower.", "In our tests on 16 gaps under 4 eV, HSE06 with the coupling was 0.2 eV narrower than measured on average, and it can be 1 eV narrower in an ionic crystal."], "caution": "The crystal's structure or ground state is in some doubt; see the notes after the results.", "structure": {"origin_choice": 2, "cell": {"a": 7.752, "c": 12.547}, "sites": [["Bi", "4e", 0.25, 0.25, 0.1241], ["Ga", "4c", 0.25, 0.75, 0.75], ["Ga", "4d", 0.25, 0.75, 0], ["Se", "16k", 0.0746, 0.5892, 0.1254]], "relaxed_in": "r²SCAN+rVV10", "starting_structure": "a calculated one from the Materials Project"}, "values": {"band_gap_eV": 2.81, "gap_type": "indirect", "valence_top_at": "M", "conduction_bottom_at": "A", "least_direct_gap_eV": 2.86, "least_direct_gap_at": "A", "band_gap_with_spin_orbit_eV": 2.0, "least_direct_gap_with_spin_orbit_eV": 2.18}, "ground_state": {"method": "r²SCAN+rVV10", "program": "dft", "energy_above_hull_meV_per_atom": 0, "band_gap_eV": 2.33, "band_gap_with_spin_orbit_eV": 1.67, "magnetic_order": "none"}, "notes_on_the_results": {"notes": ["At their nearest, the two edges' k-points lie 0.25 Å⁻¹ apart.", "The remaining notes are on the crystal's structure and ground state.", "The ground state's band edges weren't searched for again with spin–orbit coupling, so its gap with that may be too wide."]}, "run_times": {"this_property": ["HSE06 single point with band energies (28 atoms, 18 k-points, bands at 7 k-points): 59 s on 32 vCPUs (Intel Xeon).", "HSE06 single point with band energies (28 atoms, 8 k-points, bands at 2 k-points): 35 s on 16 vCPUs (AMD EPYC).", "HSE06+SOC single point with band energies (28 atoms, 8 k-points, bands at 2 k-points): 4.8 min on 32 vCPUs (AMD EPYC).", "Together these used 3.2 vCPU-hours."]}}